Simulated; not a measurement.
{"formula": "Pb", "space_group": "P6_3/mmc", "property": "plasma frequency and Fermi velocity", "method": {"name": "r²SCAN", "program": "The DFT code and BoltzTraP2 26.3.1", "known_error": "In our tests on 28 metals, its plasma frequencies missed the measured ones by 13% in the median and were mostly too high, most of all in the magnets Fe and FeSn, at 1.7 and 2.6 times the measured."}, "notes": ["BoltzTraP2 interpolated the bands from 630 irreducible k-points. The sums over the Fermi surface are at 300 K, without spin–orbit coupling. The plasma frequency is Drude's, unscreened. All electrons are taken to have one mean free path λ, which isn't calculated. Correlations that make electrons heavier are left out."], "structure": {"cell": {"a": 3.514, "c": 5.785}, "sites": [["Pb", "2c", "1/3", "2/3", 0.25]], "relaxed_in": "r²SCAN", "starting_structure": "a calculated one from the Materials Project"}, "values": {"plasma_frequency_eV": 8.93, "rms_fermi_velocity_1e5_m_per_s": 13.5, "resistivity_times_mean_free_path_1e-16_ohm_m2": 8.7, "lowest_plasma_frequency_eV": 8.57, "highest_plasma_frequency_eV": 9.6, "resistivity_times_mean_free_path_along_best_axis_1e-16_ohm_m2": 7.94, "resistivity_times_mean_free_path_along_worst_axis_1e-16_ohm_m2": 9.14}, "measured": ["Measured on Pb (Fm-3m): plasma energy 7.36 eV (from a Drude fit to permittivity)."], "ground_state": {"method": "r²SCAN", "program": "dft", "energy_above_hull_meV_per_atom": 16, "magnetic_order": "none"}, "notes_on_the_results": {"notes": ["The plasma frequency is 8.57 eV in the ab plane and 9.60 along c, with a root mean square of 8.93. On their own k-mesh, these sums have 0.52 states per eV and atom at the Fermi level.", "The resistivity times λ is 9.14 × 10⁻¹⁶ Ω m² in the ab plane and 7.94 along c, with a harmonic mean of 8.70.", "The remaining notes are on the crystal's structure and ground state.", "The crystal lies 16 meV per atom above another structure of this formula, a measured one (COD 1531228) in space group Fm-3m.", "Spin–orbit coupling takes the ground state's density of states at the Fermi level from 0.52 to 0.64 per eV per atom."]}, "run_times": {"this_property": ["r²SCAN single point with band energies, 5 runs (2 atoms, 847 k-points): from 7 s (bands at 105 k-points) to 11 s (bands at 630 k-points) on 4 vCPUs (AMD EPYC), summing to 46 s.", "BoltzTraP2, band interpolation and Boltzmann transport, 3 runs (2 atoms, 4 bands): from 11 s (105 irreducible k-points) to 13 s (630 irreducible k-points) on 4 vCPUs (AMD EPYC), summing to 36 s.", "Together these used 5.5 vCPU-minutes."]}}